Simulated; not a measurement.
{"formula": "SrCoGe", "space_group": "P4/nmm", "property": "altermagnetism and spin splitting", "method": {"name": "r²SCAN+rVV10", "program": "dft", "known_error": "Its classing of a given order agreed with a second analysis for all 137 antiferromagnets in our tests, so it is as sure as the calculated order and structure."}, "notes": ["In the calculated order, spins are opposed in half of the Co–Co pairs at 2.86 Å and in all at 4.05 Å. The real crystal's pattern can be another.", "The remaining notes are on the crystal's structure and ground state.", "r²SCAN puts the magnetic metals Cr, Fe and Co too low in energy beside many of their compounds, so one that has been made can seem unstable, most of all where that element is among its competing phases.", "r²SCAN+rVV10 can give a metal moments that are too large, or that the real one lacks, and can choose the wrong order."], "caution": "The crystal's structure or ground state is in some doubt; see the notes after the results.", "values": {"is_altermagnet": false, "largest_spin_moment_within_a_sphere_μB": 1.38}, "structure": {"origin_choice": 2, "cell": {"a": 4.046, "c": 8.784}, "sites": [["Sr", "2c", 0.25, 0.25, 0.3], ["Co", "2a", 0.75, 0.25, 0], ["Ge", "2c", 0.25, 0.25, 0.86]], "relaxed_in": "r²SCAN+rVV10", "starting_structure": "a calculated one from the Alexandria database"}, "ground_state": {"method": "r²SCAN+rVV10", "program": "dft", "energy_above_hull_meV_per_atom": 136, "magnetic_order": "antiferromagnetic"}, "notes_on_the_results": {"notes": ["It isn't an altermagnet, since a translation takes one spin's atoms to the other's, which makes the two spins' bands the same at every k-point. None of the orders that were searched is one.", "The remaining notes are on the crystal's structure and ground state.", "An estimate puts this formula's other structure higher. It rests on a stored DFT result in the DFT code's r²SCAN+rVV10.", "In its magnetic order, a distortion strains the crystal by up to 0.8%, which is averaged out in the structure that is given."]}}